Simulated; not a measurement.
{"formula": "Cs3KNp2Se6", "space_group": "C2/m", "property": "electric field gradients and quadrupole couplings", "method": {"name": "r²SCAN+rVV10", "program": "dft", "known_error": "In our tests on 74 crystals, none a known magnet or with a U, 83 quadrupole couplings lay typically 10% from the measured ones, but small ones can be far off, and in four salts with nearly degenerate d orbitals Fe's Mössbauer splittings were mostly 1.6 to 3 times too large."}, "notes": ["The gradients are for atoms at rest. Vzz is the tensor's principal value of largest size. A coupling is the size of eQVzz/h, for the isotope's tabulated quadrupole moment Q (Stone, IAEA, INDC(NDS)-0833, 2021). A site's number counts its element's sites in the structure's order.", "Spin–orbit coupling is left out, which can move the gradients at and beside Np. In our tests it moved some heavy elements' by next to nothing, and Bi's in Bi₂Se₃ by over half.", "The gradients are those of the magnetic state, whose order, uneven filling of the orbitals or slight distortion can give a site a gradient or an asymmetry that the structure's symmetry forbids. Where it makes a site's atoms differ, the largest is given. An NQR line leaves out the hyperfine field of that order, which would split it.", "The remaining notes are on the crystal's structure and ground state.", "A partly filled 5f shell has several states in r²SCAN, and a calculation can end in one that is up to 0.1 eV per atom above the lowest, with another gap and another ranking of the magnetic orders.", "The ground state's moments on neptunium are the spins alone, without the orbital moments that spin–orbit coupling brings. The real moments on neptunium, and their order, may be quite different, or they may vanish.", "r²SCAN puts the filled 5f levels of neptunium too high and the empty ones too low, so the real gap may be much wider than r²SCAN's.", "With spin–orbit coupling a gap in r²SCAN+rVV10 is usually too narrow, so it needn't be nearer the real one than the gap without.", "r²SCAN+rVV10 can choose the wrong magnetic order, or give one to a crystal that really has none."], "caution": "Some of these results are doubtful; see the notes after them.", "values": {"sites": {"Cs1": {"Vzz_1e21_V_per_m2": -16.6, "asymmetry": 0.82, "isotope": "133Cs", "quadrupole_coupling_size_MHz": 1.38, "highest_NQR_line_MHz": 0.274}, "Cs2": {"Vzz_1e21_V_per_m2": -9.51, "asymmetry": 0.83, "isotope": "133Cs", "quadrupole_coupling_size_MHz": 0.788, "highest_NQR_line_MHz": 0.156}, "K": {"Vzz_1e21_V_per_m2": 2.15, "asymmetry": 0.65, "Vzz_axis": "at 78° to its shortest bond (to Se)", "isotope": "39K", "quadrupole_coupling_size_MHz": 3.13, "highest_NQR_line_MHz": 1.67}, "Np": {"Vzz_1e21_V_per_m2": null}, "Se1": {"Vzz_1e21_V_per_m2": -3.14, "asymmetry": 0.81}, "Se2": {"Vzz_1e21_V_per_m2": -1.55, "asymmetry": 0.22}, "Se3": {"Vzz_1e21_V_per_m2": -2.03, "asymmetry": 0.94}}}, "structure": {"cell": {"a": 20.718, "b": 4.337, "c": 9.767, "beta": 109.16}, "sites": [["Cs", "2a", 0, 0, 0], ["Cs", "4i", 0.3483, 0, 0.6705], ["K", "2c", 0, 0, 0.5], ["Np", "4i", 0.33, 0, 0.1676], ["Se", "4i", 0.1728, 0, 0.6421], ["Se", "4i", 0.1821, 0, 0.0433], ["Se", "4i", 0.4664, 0, 0.2433]], "relaxed_in": "r²SCAN+rVV10", "starting_structure": "a calculated one from the Alexandria database"}, "ground_state": {"method": "r²SCAN+rVV10", "program": "dft", "energy_above_hull_meV_per_atom": 3, "magnetic_order": "antiferromagnetic"}, "notes_on_the_results": {"notes": ["In 10²¹ V/m², Vzz comes out as +12.3 (asymmetry 0.61) at Np. That isn't given as a value, since the f shell may be partly filled, and this calculation can't be relied on for which of its orbitals are filled.", "Where the asymmetry is near 1, Vzz's sign and axis say little.", "The remaining notes are on the crystal's structure and ground state.", "The ground state's band edges weren't searched for again with spin–orbit coupling, so its gap with that may be too wide."]}, "run_times": {"this_property": ["r²SCAN+rVV10 single point with electric field gradients (24 atoms, 60 k-points, spin-polarised): 20 min on 32 vCPUs (Intel Xeon)."]}}